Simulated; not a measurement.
{"formula": "ZnNiFeO(PO4)2", "space_group": "Pnma", "property": "relaxed structure and formation energy", "method": {"name": "r²SCAN+U (U = 2.4 eV on Ni and 2.5 eV on Fe)", "program": "dft", "known_error": "On oxides and halides with a U in our tests, it missed measured formation enthalpies by 0.03 eV per atom and volumes by 1% on average. Its competing phases and elements may have used any of our builds. Put on one zero, their energies agreed within 0.13 meV per atom in nine of ten, but about one magnetic run in fifty ended in another state."}, "notes": ["DFT took every step of the relaxation. No distortion of lower symmetry was looked for, except any that an order of spins or orbitals brings, so the crystal may be unstable against one.", "The hull is built from a list of measured and predicted phases of these elements, in the same method. Most of those were relaxed by a learned potential and then loosely by DFT, which in a few left the potential's cell as it was.", "The energies of the metals with a U, and of O₂, F₂ and Cl₂, each have a shift that is fitted to measured formation enthalpies.", "A label such as P1 counts that element's sites, in the structure's order.", "The formation energy is relative to hcp Zn, Ni's fitted energy, Fe's fitted energy, black P (measured enthalpies usually start from red P or else from white P, which lies higher) and O₂'s fitted energy.", "Its gap is called direct or indirect in the zone of the magnetic cell, which is twice as large as the crystal's primitive cell and folds its bands.", "In our tests on oxides, the gap in r²SCAN with a U missed measured ones by 0.5 eV on average, and was about as often too wide as too narrow.", "r²SCAN+U can choose the wrong magnetic order, or give one to a crystal that really has none."], "caution": "Some of these results are doubtful; see the notes after them.", "structure": {"cell": {"a": 13.978, "b": 6.153, "c": 7.258}, "sites": [["Zn", "4c", 0.2147, 0.25, 0.0707], ["Ni", "4a", 0, 0, 0], ["Fe", "4c", 0.118, 0.25, 0.6434], ["P", "4c", 0.3062, 0.25, 0.6226], ["P", "4c", 0.4273, 0.25, 0.1431], ["O", "4c", 0.0024, 0.25, 0.5045], ["O", "4c", 0.0516, 0.25, 0.8687], ["O", "4c", 0.2309, 0.25, 0.4676], ["O", "4c", 0.2462, 0.25, 0.8024], ["O", "4c", 0.475, 0.25, 0.3343], ["O", "8d", 0.1351, 0.536, 0.1135], ["O", "8d", 0.1428, 0.5596, 0.6296]], "relaxed_in": "r²SCAN+U (U = 2.4 eV on Ni and 2.5 eV on Fe)", "before_relaxation": {"source": "a calculated one from the Materials Project", "space_group": "Pnma", "cell": {"a": 14.21, "b": 6.231, "c": 7.387}, "sites": [["Zn", "4c", 0.2208, 0.25, 0.0708], ["Ni", "4a", 0, 0, 0], ["Fe", "4c", 0.1182, 0.25, 0.6469], ["P", "4c", 0.3048, 0.25, 0.6207], ["P", "4c", 0.4292, 0.25, 0.1429], ["O", "4c", 0.005, 0.25, 0.5022], ["O", "4c", 0.0524, 0.25, 0.8689], ["O", "4c", 0.228, 0.25, 0.4695], ["O", "4c", 0.2453, 0.25, 0.7998], ["O", "4c", 0.4766, 0.25, 0.3342], ["O", "8d", 0.1392, 0.5369, 0.109], ["O", "8d", 0.1403, 0.5608, 0.6289]]}}, "values": {"formation_energy_eV_per_atom": -1.951, "energy_above_hull_meV_per_atom": 91, "band_gap_eV": 0.45, "gap_is_direct": true, "least_direct_gap_eV": 0.45, "density_g_per_cm3": 4.11, "volume_Å3_per_atom": 11.15, "magnetic_order": "antiferromagnetic", "kind_of_order_is_decided_in_this_method": true, "net_moment_μB_per_formula_unit": 0.0, "dimensions_of_bonding": 3, "is_polar": false, "nearest_neighbours_Å": {"P–O": 1.5, "Fe–O": 1.88, "Ni–O": 1.95, "Zn–O": 2.0}, "neighbours": {"Zn": "6 O (5 at 2.00 to 2.35 and 1 at 2.71 Å) [1 more O at 2.89 Å]", "Ni": "6 O (2 at 1.95, 2 at 1.98 and 2 at 2.07 Å) [NiO₆ octahedron, angles 75 to 105°]", "Fe": "6 O at 1.88 to 2.13 Å [FeO₆ octahedron, uneven bonds, angles 72 to 109°]", "P1 and P2": "4 O at 1.50 to 1.55 Å", "O1 and O3": "1 P at 1.50 to 1.54 Å and 1 Fe at 1.90 to 2.03 Å (P–O–Fe 94 to 166°)", "O2": "1 Fe at 1.88 Å, 2 Ni at 1.95 Å and 1 Zn at 2.71 Å", "O4": "1 P at 1.55 Å, 1 Zn at 2.00 Å and 1 Fe at 2.13 Å", "O5": "1 P at 1.54 Å and 2 Ni at 1.98 Å", "O6": "1 P at 1.55 Å, 1 Ni at 2.07 Å and 1 Zn at 2.10 Å", "O7": "1 P at 1.53 Å, 1 Fe at 1.94 Å (P–O–Fe 129°) and 1 Zn at 2.35 Å"}, "shortest_distances_of_other_pairs_Å": {"Zn–P": 3.02, "Ni–Ni": 3.08, "Zn–Fe": 3.38, "Zn–Ni": 3.41, "Ni–Fe": 3.43}, "lowest_mixture_of_other_formulas": [{"formula": "NiFeO(PO4)", "space_group": "Pnma", "share_of_atoms": 0.343, "formation_energy_eV_per_atom": -2.005, "structure_is_from": "the Materials Project"}, {"formula": "Zn3(PO4)2", "space_group": "C2/c", "share_of_atoms": 0.279, "formation_energy_eV_per_atom": -2.224, "structure_is_from": "the Materials Project"}, {"formula": "Ni3Fe4(PO4)6", "space_group": "P-1", "share_of_atoms": 0.264, "formation_energy_eV_per_atom": -2.129, "structure_is_from": "the Materials Project"}, {"formula": "ZnNiP2O7", "space_group": "P2_1/c", "share_of_atoms": 0.079, "formation_energy_eV_per_atom": -2.194, "structure_is_from": "the Materials Project"}, {"formula": "O2", "share_of_atoms": 0.036}], "energy_above_that_mixture_meV_per_atom": 91}, "notes_on_the_results": {"notes": ["Through its 6 O, Zn shares edges with 2 Ni, 1 Fe and 1 P, and corners with 2 Fe and 3 P. Through its 6 O, Ni shares edges with 2 Zn and 2 Ni, and corners with 2 Fe and 4 P. Through its 6 O, Fe shares edges with 1 Zn and 1 P, and corners with 2 Zn, 2 Ni and 3 P. Through its 4 O, P1 shares an edge with 1 Fe, and corners with 3 Zn and 2 Ni. Through its 4 O, P2 shares an edge with 1 Zn, and corners with 2 Ni and 3 Fe.", "Started from a learned potential's guess instead, DFT ends with 4 of the 56 atoms over 0.15 Å from the places that are given, by up to 0.48 Å for Zn, in a cell that is strained by up to 2%. That is 23 meV lower for all 56 atoms together.", "No other structure of this formula was found to lie lower.", "Occupations of the d shells' natural orbitals, out of 1 for each spin, with U = 2.5 eV on Fe and 2.4 eV on Ni: Ni, majority 1.00 × 3, 0.99, 0.81 and minority 1.00 × 2, 0.99, 0.21, 0.15; Fe, majority 1.00 × 2, 0.99 × 2, 0.92 and minority 0.29, 0.23, 0.13, 0.10, 0.09.", "The electrons with a U may settle in several states, and this is the lowest that a search found in this cell."]}, "run_times": {"relaxation_and_ground_state": ["The learned potential PET-OMat, first guess at the structure, which DFT may not use (56 atoms): 37 s on 4 vCPUs (AMD EPYC).", "r²SCAN+U single point, 89 runs (spin-polarised): from 11 s (56 atoms, 24 k-points, light settings) to 6.8 min (112 atoms, 32 k-points) on 16 vCPUs, summing to 78 min.", "r²SCAN+U search for the lowest filling of the orbitals, 2 runs (56 atoms, 4 k-points, spin-polarised, light settings): 7.6 to 8.6 min each on 4 vCPUs (Intel Xeon).", "r²SCAN+U search for the lowest filling of the orbitals, 2 runs (112 atoms, spin-polarised, light settings): 84 s (3 k-points) and 2.6 min (4 k-points) on 16 vCPUs (Intel Xeon).", "r²SCAN+U relaxation, 10 runs (spin-polarised): from 49 s (56 atoms, 36 k-points, 9 steps) to 10 min (56 atoms, 64 k-points, 10 steps) on 16 vCPUs, summing to 45 min.", "r²SCAN+U single point, 2 runs (56 atoms, 24 k-points, light settings): 18 to 56 s each on 16 vCPUs.", "r²SCAN+U single point with band energies, 3 runs (112 atoms, 32 k-points, spin-polarised): from 2.1 min (bands at 12 k-points) to 7.5 min (bands at 20 k-points) on 16 vCPUs, summing to 14 min.", "Together these used 39 vCPU-hours."]}}